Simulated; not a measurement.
{"formula": "Rb2ThSi3O9", "space_group": "P6_3/m", "property": "orbital make-up of the electronic states", "method": {"name": "r²SCAN, with Löwdin's projections of the states", "program": "our DFT code", "known_error": "In our tests on 61 crystals, our DFT code and VASP agreed within 0.05 eV on a centre and 1 point on a share nine times in ten, but another choice of orbitals often changes a share by 10 to 60% of itself, and typically moves a centre by 0.1 eV, or by 0.3 for an early metal's d and 0.7 for a metal's p."}, "notes": ["Our DFT code projects the states on free atoms' orbitals, made orthogonal by Löwdin's method, and our own script averages over energy, so counts and shares are approximate.", "A shell's centre is the mean energy of the middle 80% of its filled states, over all its element's atoms, and its marks are the means around their 10% and 90% points. Its count includes its share of the bonds, so a formally empty shell has one too.", "What a shell has below the lowest energy that is counted, as in the 2s bands of N, O and F, is left out, so its count can be short.", "Energies are from the valence-band top, and states are counted down to −12 eV, or −17 for Rb 4p. A shell may have gaps between its marks, so its centre is a mean and needn't be a level. Weight in a distant band can pull a mark far out, and the centre too.", "The shares of the highest filled and the lowest empty state are means over any states that are degenerate with them. Those within 0.3 eV can differ, since a flatter band nearby can outweigh that state.", "In reality the 5f states of Th are much changed by spin–orbit coupling and by correlation, which are left out, so their figures are only a rough guide.", "The d shell of Th is wide enough to take in part of the neighbours' states, so its weight in the filled states can be too high.", "The f shell of Th is empty in the free atom, so its count is mixed in from other states, and its weight in the filled states depends much on the projection.", "These states are calculated without spin–orbit coupling, which would split Rb 4p, Th 5f and Th 6d.", "The remaining notes are on the crystal's structure and ground state.", "The gap in r²SCAN is typically 20 to 30% too narrow, by our tests."], "caution": "Some of these results are doubtful; see the notes after them.", "values": {"filled_shells": {"Rb 4p": {"electrons_per_atom": 6.0, "centre_eV": -8.85, "lower_mark_eV": -9.0, "upper_mark_eV": -8.7}, "Th 6d": {"electrons_per_atom": 1.4, "centre_eV": -2.72, "lower_mark_eV": -4.9, "upper_mark_eV": -1.1}, "Th 5f": {"electrons_per_atom": 0.6, "centre_eV": -1.59, "lower_mark_eV": -3.5, "upper_mark_eV": -0.4}, "Si 3p": {"electrons_per_atom": 0.9, "centre_eV": -3.95, "lower_mark_eV": -6.6, "upper_mark_eV": -1.6}, "O 2p": {"electrons_per_atom": 5.1, "centre_eV": -2.15, "lower_mark_eV": -5.4, "upper_mark_eV": -0.4}}, "shares_within_0.3_eV_of_the_valence_band_top_percent": {"O 2p": 95, "Th 5f": 1, "Th 6d": 1, "the rest": 3}, "shares_within_0.3_eV_of_the_conduction_band_bottom_percent": {"O 2p": 2, "Th 6d": 1, "the rest": 97}, "shares_of_the_highest_filled_state_percent": {"O 2p": 95, "Th 5f": 1, "the rest": 4}, "shares_of_the_lowest_empty_state_percent": {"Th 6d": 1, "the rest": 99}}, "structure": {"cell": {"a": 7.312, "c": 10.644}, "sites": [["Rb", "4f", "1/3", "2/3", 0.0566], ["Th", "2b", 0, 0, 0], ["Si", "6h", 0.4013, 0.1316, 0.25], ["O", "6h", 0.4913, 0.3882, 0.25], ["O", "12i", 0.0288, 0.7548, 0.6224]], "relaxed_in": "r²SCAN", "starting_structure": "a measured one from the Crystallography Open Database"}, "ground_state": {"method": "r²SCAN", "program": "our DFT code", "energy_above_hull_meV_per_atom": 0, "magnetic_order": "none"}, "notes_on_the_results": {"notes": ["The highest energy at which Rb 4p holds most of the states is −8.71 eV, and the next band begins 1.25 eV above that.", "The rest of the states lies in shells that aren't named, such as most elements' outer s, or in no orbital, as between the atoms. At the conduction-band bottom it is so large that the named shells are a poor description. Most metals' empty p shells aren't projected on, so their neighbours' counts and shares take in part of that weight."]}, "run_times": {"this_property": ["Our DFT code, r²SCAN single point with density of states (30 atoms, 48 k-points, 486-point k-mesh for the density of states): 41 s on 16 vCPUs (AMD EPYC)."]}}